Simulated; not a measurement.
{"step": "Ir(Me-amd)(CO)2* → Ir(CO)2* + Me-amd*", "covered_by": "Me-amd*, 3 in the cell, or 1.9 a nm²", "abbreviations": {"Me-amd": "N,N'-dimethylacetamidinate, C4H9N2"}, "face": "Ir(111)", "about": "Part of a network of reactions for the thermal atomic layer deposition of Ir on itself. The slab was cut from the crystal at rev-vdW-DF2's lattice (a = 3.859 Å), and is 11.1 Å thick, with its lowest 67% of atoms held. In rev-vdW-DF2's tests of this slab with Cl, CO and an adatom, a finer k-mesh than the energies' moved an energy of adsorption by up to 0.02 eV (1.0%), a wider cell (where the site was the same) by 0.05 eV (2.3%), and more held layers by 0.06 eV (2.9%), where the percentages are of those energies' mean size.", "method": "Plane-wave PAW DFT in our DFT code. rev-vdW-DF2 made the structures and vibrations, from starts that learned potentials proposed, and r²SCAN+rVV10, optB88-vdW and RPBE are single points on those structures. optB88-vdW is close kin to rev-vdW-DF2, so their agreement shows little. RPBE has no dispersion, so it binds large fragments too weakly, to the slab and to each other. A star marks what is adsorbed. Energies are electronic, with no zero-point energy unless they say so. PET-MAD ran with D3 dispersion. The slab is Ir150, with its lowest 100 atoms held, in a cell of 1.61 nm² by 30 Å, with a dipole correction. Its k-mesh is 2×2 shifted for structures and 3×3 shifted for energies, which are extrapolated from a Gaussian smearing of 0.2 eV. Each energy had a search for lower electronic states. rev-vdW-DF2's also tested for a magnet, and the other methods have spin only where it found one. In a bond or a structure the slab's atoms are marked (s) and the layer's (l), and z is from the slab's highest atom under the layer alone. Atoms count as bonded within 1.22 times the sum of their covalent radii plus 0.1 Å, and hollows of different stacking aren't told apart. Wavenumbers are with the slab held still, so by the reduced mass the stretch of a bond to one of its atoms is too low, by up to about half where that atom is much the lighter. The layer is held still too, so the stretch of a heavy atom's bond to one of its light atoms can be several times too low. The layer's copies are spectators, and whatever the equation names is added to them. Every structure has that same count, which stay whole on the slab but are arranged anew, and its energy is taken against the layer alone, as its own search arranged it, which needn't be the lowest way. What is added can squeeze the spectators into the rest of a small cell, which can cost more than on a wide face at this coverage. Only a metal atom that is added, bare or in a complex, may bond to spectators, and not if one of its ligands is their like. Any other bond to one counts as another species, and so as another step. Whether such a layer would form, or last at a process's temperature, isn't tested here. Each reactant and product is at its lowest found, in a cell of its own with the whole layer. But Ir(Me-amd)(CO)2* was sought by landing the free molecule, so a lower form may lie behind a barrier. A path may pass through such a form, and the values still count from the given one.", "the_layer_alone_in_rev-vdW-DF2": {"copies_by_their_bonds": {"N to 1 Ir (×2)": 3}}, "search": "The learned potential PET-MAD began 32 scans, tried tops in 80 further arrangements of the spectators, and refined the lowest. DFT tried 3 of its lowest paths, and a lower one may exist. Moves between sites, of the spectators too, are taken to be faster than the step.", "known_errors": ["Against 15 barriers of small molecules on Ru, Rh, Ir and NiAl, derived from measurements (three are those of functionals that match molecular beams, one of them RPBE), the mean absolute error was 0.41 eV (46% of the mean size) in rev-vdW-DF2, 0.50 (55%) in r²SCAN+rVV10, 0.35 (39%) in optB88-vdW and 0.16 (18%) in RPBE. On average rev-vdW-DF2 put the 7 from the gas 0.56 eV (77%) too low, the 5 splittings on the surface 0.29 eV (31%) too low and the 3 recombinations 0.28 eV (22%) too high. In rev-vdW-DF2, 29 differences between them of over 0.2 eV (0.87 on average) were 58% off, and 86% had the right sign. So rev-vdW-DF2 missed our pass mark (0.2 eV and 25%, with differences under 50% off and 85% right in sign). RPBE met it. Trends between faces are barely tested. No measured case had a halogen, a precursor or a large ligand, or was on Mo or a silicide.", "In all 26 whole reactions that were checked against tabulated enthalpies (of metal halides, carbonyls and RuO₄), all four methods put the way from the gaseous precursor to the film too far uphill, by a mean 1.6 to 1.9 eV a molecule (47% to 57% of the mean size). Their spread doesn't show this error, and how it's shared among the steps is unknown.", "That check is of clean faces. Among spectators only two values were checked, water's binding among O on Ru and CO's barrier to burning among O on Rh (with 0.44 of a layer, against the measured 0.5), and the mean absolute error was 0.18 eV (20% of the mean size) in rev-vdW-DF2, 0.33 (37%) in r²SCAN+rVV10, 0.18 (21%) in optB88-vdW and 0.27 (30%) in RPBE. These are too few for a pass.", "A lower arrangement may exist. A fragment that is no step's reactant has seldom had such a start.", "Of 161 random states and tops on covered faces, a search twice as long from another seed found one lower by over 0.1 eV for 29 (18%), by 1.12 eV at most, and only a higher one for 25. It found one for 1 of the 2 that had none.", "In 14 random cases with no spin in the narrower cells, VASP's r²SCAN+rVV10 gave the saddles' heights over their two ends within 0.008 eV of this program's on average (1.0% of their mean size), and 0.04 eV at worst."], "outcome": "The top is a saddle that was converged on DFT's forces, with a negative curvature along its mode. DFT relaxations from its two sides gave the structures before and after it. Those could stop at 0.05 eV/Å, so either may be a shelf and no true minimum. It's the highest point of a path of several stages, not all of which DFT followed.", "top_above_the_reactants_eV": {"covered": {"rev-vdW-DF2": 0.31, "r²SCAN+rVV10": 0.32, "optB88-vdW": 0.23, "RPBE": -0.06, "range": "0.38 eV, 165% of their mean size (0.09 eV without RPBE)"}, "clean": {"rev-vdW-DF2": 0.31, "r²SCAN+rVV10": 0.24, "optB88-vdW": 0.33, "RPBE": 0.81}}, "top_above_the_free_molecule_eV": {"covered": {"rev-vdW-DF2": -2.81, "r²SCAN+rVV10": -3.44, "optB88-vdW": -2.88, "RPBE": 0.29, "range": "3.73 eV, 158% of their mean size (0.63 eV without RPBE)", "signs": "differ, but only by RPBE's"}, "clean": {"rev-vdW-DF2": -3.08, "r²SCAN+rVV10": -3.71, "optB88-vdW": -3.03, "RPBE": -0.65}}, "rise_of_the_top_from_the_clean_face_eV": {"rev-vdW-DF2": 0.27, "r²SCAN+rVV10": 0.27, "optB88-vdW": 0.15, "RPBE": 0.94, "range": "0.79 eV, 194% of their mean size (0.12 eV without RPBE)", "signs": "agree"}, "entrance": "PET-MAD pressed the molecule through the layer onto the slab and lifted it off in several ways, and DFT relaxed only the highest point of the lowest one or two, with the height of its centre held and springs that keep its bonds from stretching far, which can raise it. A point whose layer then moved by over 0.8 Å is passed over, so the easiest way in may be lower. It lay 3.5 Å from the slab, and at -0.63 eV against the free molecule in rev-vdW-DF2. So no clear barrier over the gas was seen, but the potential may hide one further in.", "rates": {"about": "By transition-state theory, at kT/h over the highest in free energy of the top and the two sides, with no tunnelling, diffusion or count of equivalent paths. Where two fragments meet, a constant is per site, and is to be multiplied by both coverages. The adsorbate's atoms vibrate harmonically on a rigid slab, with imaginary modes and those under 50 cm⁻¹ raised to that, which understates the entropy of what is loosely bound. They leave out the layer's own vibrations and the entropy of its arrangements. The products apart have no energy here, so no rise to them is counted.", "°C": [200, 300, 400], "forward": {"rev-vdW-DF2_zero_point_change_to_the_top_eV": 0.0, "rev-vdW-DF2_prefactor_over_the_top_at_300_°C_per_s": "6.7e+13", "log10_rate_constant_per_s": {"rev-vdW-DF2": [10.5, 11.2, 11.6], "r²SCAN+rVV10": [10.3, 11.0, 11.5], "optB88-vdW": [11.4, 11.9, 12.2], "RPBE": [13.0, 13.1, 13.1], "range": [2.7, 2.1, 1.6], "range_without_RPBE": [1.1, 0.9, 0.7]}}, "from_the_gas": {"about": "Of an ideal gas that is trapped at every collision, and then either leaves or takes this step, on 15 sites a nm². It assumes a free way to where the path begins, which may be a ready hole in the layer, so the real chance may be orders of magnitude lower.", "collisions_per_site_and_s_at_10_Pa": [4400.0, 4000.0, 3700.0], "log10_chance_per_collision_if_the_way_in_is_free": {"rev-vdW-DF2": [0.0, 0.0, 0.0], "r²SCAN+rVV10": [0.0, 0.0, 0.0], "optB88-vdW": [0.0, 0.0, 0.0], "RPBE": [-13.8, -13.0, -12.4], "range": [13.8, 13.0, 12.4], "range_without_RPBE": [0.0, 0.0, 0.0]}}}, "in_rev-vdW-DF2": {"apart": {"Ir(Me-amd)(CO)2*": "Ir to 3 Ir; N to 1 Ir (×2); C to 1 Ir (×2)"}, "along_the_path": {"before": {"eV_against_the_top_on_the_structures_mesh": -0.01, "parting_Ir1–N12_Å": 2.21, "bonded": "Ir to 3 Ir; N to 1 Ir (×2); C to 1 Ir"}, "top": {"eV_against_the_top_on_the_structures_mesh": 0.0, "parting_Ir1–N12_Å": 2.26, "bonded": "Ir to 3 Ir; N to 1 Ir (×2); C to 1 Ir"}, "after": {"eV_against_the_top_on_the_structures_mesh": -0.75, "parting_Ir1–N12_Å": 3.61, "bonded": "Ir to 3 Ir; N to 1 Ir (×2); C to 1 Ir"}}, "at_the_top": {"bonds_to_the_slab_Å": {"Ir1–Ir(s)": [2.54, 2.73, 3.01], "N6–Ir(s)": [2.09], "N12–Ir(s)": [2.13], "C17–Ir(s)": [2.0]}, "own_bonds_Å": {"C2–N6": 1.47, "N6–C7": 1.32, "C7–C8": 1.51, "Ir1–N12": 2.26, "C7–N12": 1.39, "N12–C13": 1.48, "Ir1–C17": 1.99, "C17–O18": 1.2, "Ir1–C19": 1.84, "C19–O20": 1.17}, "bader_charge_e": -0.54, "bader_charges_e": {"Ir1": 0.38, "C2": 0.31, "N6": -1.06, "C7": 0.95, "C8": 0.02, "N12": -0.98, "C13": 0.3, "C17": 0.78, "O18": -1.13, "C19": 0.82, "O20": -1.14}, "work_function_eV": {"the_layer_alone": 3.44, "with_it": 3.44}, "wavenumbers_cm-1": "23i 35 54 72 83 91 108 114 129 163 185 200 236 246 263 279 290 354 380 392 399 410 456 483 493 507 518 536 613 794 947 994 1008 1071 1085 1098 1105 1128 1270 1347 1364 1385 1395 1409 1417 1424 1441 1454 1509 1710 1883 2886 2902 2946 2958 2969 2979 3003 3010 3084", "to_the_nearest_spectators_Å": ["O18–H(l) 2.22", "H10–H(l) 2.36", "H4–H(l) 2.43"], "structure_Å": "Ir1 0.00 0.00 2.10; C2 -3.67 -1.99 2.83; H3 -3.04 -2.23 3.71; H4 -3.67 -2.87 2.16; H5 -4.71 -1.81 3.14; N6 -3.12 -0.86 2.08; C7 -2.69 0.18 2.77; C8 -2.99 0.34 4.24; H9 -3.65 -0.45 4.61; H10 -3.47 1.30 4.43; H11 -2.06 0.31 4.83; N12 -1.93 1.18 2.17; C13 -1.83 2.46 2.90; H14 -1.46 2.31 3.93; H15 -2.81 2.96 2.90; H16 -1.12 3.10 2.37; C17 1.14 1.63 2.04; O18 1.48 2.35 2.94; C19 0.59 -1.04 3.50; O20 1.05 -1.71 4.35; Ir(s) -0.34 -1.10 -0.16; Ir(s) -1.75 1.34 0.06; Ir(s) 1.07 1.45 0.06; Ir(s) -3.10 -1.01 0.00; H(l) 3.41 3.42 3.16; H(l) -5.11 1.56 2.75; H(l) -4.56 -4.82 3.31"}}, "notes": ["Where a top lies below the reactants or the products, the barrier is only the rise to the higher of those.", "In RPBE the reactant lies above the free molecule at this structure, so barriers and rates from that state mean little there."], "run_times": ["a search for a fragment's layers with the learned potential PET-MAD (270 atoms): 10,262 s on 16 vCPUs (AMD EPYC).", "anneals by molecular dynamics, and relaxations with a learned potential, and not DFT (195 atoms): 79 s on one shared H100.", "relaxations with a learned potential, and not DFT (195 atoms): 2 s on one shared H100.", "rev-vdW-DF2 relaxation of a slab in our DFT code, 4 runs (195 atoms): 414 to 632 s each on 16 vCPUs (AMD EPYC).", "a run of our DFT code that needed more memory (195 atoms): 416 s on 16 vCPUs (AMD EPYC).", "rev-vdW-DF2 single point on a slab in our DFT code, with a search for lower electronic states, 2 runs (195 to 215 atoms): 1,614 to 1,696 s each on 32 vCPUs (Intel Xeon).", "a search for a fragment's poses with the learned potential PET-MAD (170 atoms): 3,272 s on 16 vCPUs (AMD EPYC).", "a search for a step's saddles with the learned potential PET-MAD, 2 runs (170 to 215 atoms): 4,184 to 6,171 s each on 16 vCPUs (AMD EPYC, Intel Xeon).", "a search for a fragment's poses among spectators with the learned potential PET-MAD (215 atoms): 4,314 s on 16 vCPUs (Intel Xeon).", "rev-vdW-DF2 search for a saddle and its ends in our DFT code, with the learned potential PET-MAD choosing the steps (215 atoms): 7,000 s on 16 vCPUs (AMD EPYC).", "r²SCAN+rVV10 single point on a slab in our DFT code, with a search for lower electronic states (195 atoms): 1,073 s on 16 vCPUs (AMD EPYC).", "optB88-vdW single point on a slab in our DFT code, with a search for lower electronic states (195 atoms): 445 s on 16 vCPUs (AMD EPYC).", "RPBE single point on a slab in our DFT code, with a search for lower electronic states (195 atoms): 260 s on 16 vCPUs (AMD EPYC).", "rev-vdW-DF2 single point on a slab in our DFT code, with a search for lower electronic states (195 atoms): 125 s on 16 vCPUs (AMD EPYC).", "r²SCAN+rVV10 single point on a slab in our DFT code, with a search for lower electronic states (215 atoms): 536 s on 32 vCPUs (AMD EPYC).", "optB88-vdW single point on a slab in our DFT code, with a search for lower electronic states (215 atoms): 328 s on 32 vCPUs (Intel Xeon).", "RPBE single point on a slab in our DFT code, with a search for lower electronic states (215 atoms): 159 s on 32 vCPUs (AMD EPYC).", "rev-vdW-DF2 force constants of an adsorbate by finite differences in our DFT code, 4 runs (215 atoms): 2,125 to 5,602 s each on 16 vCPUs (Intel Xeon)."]}